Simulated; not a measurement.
{"formula": "La3RhPd2In3", "space_group": "P-62m", "property": "plasma frequency and Fermi velocity", "method": {"name": "r²SCAN", "program": "The DFT code and BoltzTraP2 26.3.1", "known_error": "In our tests on 28 metals, its plasma frequencies missed the measured ones by 13% in the median and were mostly too high, most of all in the magnets Fe and FeSn, at 1.7 and 2.6 times the measured."}, "notes": ["BoltzTraP2 interpolated the bands from 228 irreducible k-points. The sums over the Fermi surface are at 300 K, without spin–orbit coupling. The plasma frequency is Drude's, unscreened. All electrons are taken to have one mean free path λ, which isn't calculated. Correlations that make electrons heavier are left out."], "values": {"plasma_frequency_eV": 3.41, "rms_fermi_velocity_1e5_m_per_s": 4.01, "resistivity_times_mean_free_path_1e-16_ohm_m2": 18.0, "lowest_plasma_frequency_eV": 3.17, "highest_plasma_frequency_eV": 3.84, "resistivity_times_mean_free_path_along_best_axis_1e-16_ohm_m2": 14.3, "resistivity_times_mean_free_path_along_worst_axis_1e-16_ohm_m2": 20.7}, "structure": {"cell": {"a": 7.705, "c": 4.192}, "sites": [["La", "3f", 0.4092, 0, 0], ["Rh", "1a", 0, 0, 0], ["Pd", "2d", "1/3", "2/3", 0.5], ["In", "3g", 0.7586, 0, 0.5]], "relaxed_in": "r²SCAN", "starting_structure": "a calculated one from the Open Quantum Materials Database"}, "ground_state": {"method": "r²SCAN", "program": "dft", "energy_above_hull_meV_per_atom": 5, "magnetic_order": "none"}, "notes_on_the_results": {"notes": ["The plasma frequency is 3.17 eV in the ab plane and 3.84 along c, with a root mean square of 3.41. On their own k-mesh, these sums have 0.66 states per eV and atom at the Fermi level.", "The resistivity times λ is 20.7 × 10⁻¹⁶ Ω m² in the ab plane and 14.3 along c, with a harmonic mean of 18.0."]}, "run_times": {"this_property": ["r²SCAN single point with band energies (9 atoms, 250 k-points, bands at 42 k-points): 27 s on 4 vCPUs (AMD EPYC).", "r²SCAN single point with band energies, 4 runs (9 atoms, 250 k-points): from 15 s (bands at 108 k-points) to 28 s (bands at 320 k-points) on 16 vCPUs (AMD EPYC), summing to 87 s.", "BoltzTraP2, band interpolation and Boltzmann transport, 3 runs (9 atoms, 6 bands): from 3 s (42 irreducible k-points) to 4 s (228 irreducible k-points) on 4 vCPUs (Intel Xeon), summing to 11 s.", "Together these used 26 vCPU-minutes."]}}